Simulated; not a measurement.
{"formula": "Ta2RuPtSn2", "space_group": "I-42d", "property": "point defect", "of": {"defect": "Pt vacancy"}, "method": {"name": "HSE06 supercell at one k-point, with the atoms held where r²SCAN left them after a search in PBEsol, and corrected for its size", "program": "VASP 6.6.1, with our DFT code for the band gap and the permittivities, and pydefect 0.10.1 for the correction"}, "notes": ["Charges from +2 to −4 were calculated, in a supercell of 60 atoms whose images lie 11.6 Å apart. There, at one mean-value k-point, away from Γ, VASP relaxed 15 defect structures with PBEsol, and then, with r²SCAN, the best at each charge that the defect held. A relaxation stops, often at its first step in the second functional, once it is predicted to gain under 4 meV more in the first or 8 meV in the second, and that gain is counted. One that runs out of steps may have up to 50 meV left. The size correction (after Kumagai and Oba) uses a static permittivity of 27 to 28 by axis.", "The remaining notes are on the crystal's structure and ground state.", "In an intermetallic compound, boride, carbide or silicide of a transition metal, the gap in r²SCAN can be too wide as well as too narrow."], "caution": "Some of these results are doubtful; see the notes after them.", "values": {"host_band_gap_eV": 1.44, "stable_charges": null, "transition_levels": null}, "structure": {"cell": {"a": 6.205, "c": 12.374}, "sites": [["Ta", "8d", 0.2424, 0.25, 0.125], ["Ru", "4a", 0, 0, 0], ["Pt", "4b", 0, 0, 0.5], ["Sn", "8d", 0.7547, 0.25, 0.125]], "relaxed_in": "r²SCAN", "starting_structure": "a calculated one from the Open Quantum Materials Database"}, "ground_state": {"method": "r²SCAN", "program": "our DFT code", "energy_above_hull_meV_per_atom": 0, "magnetic_order": "none"}, "notes_on_the_results": {"notes": ["VASP then ran HSE06 on four of the defect's structures and on the perfect cell, with the atoms held. Those are the states that were stable in r²SCAN or might become so, and the hybrid hasn't tested any other charge. The valence-band top is the perfect cell's highest level, moved by r²SCAN's step from its k-point to the true top, and the gap of 1.4 eV is HSE06's by our DFT code. These values leave out spin–orbit coupling, which narrows the ground state's gap by 0.05 eV.", "A charge of −3 isn't counted, since its last carriers are probably the band's own, which only so small a cell holds near the defect.", "As the Fermi level rises through the gap, the defect's charge seems to go from 0 to −3. (0/−3) isn't settled: at a charge of −1, a further hole may well be held like the one before it, but this method can't show by how much. The charge of 0 may not be stable at all, since the state at a charge of −2 may lie lower. No positive state was found to be stable in the gap (though the crossing (+2/0) lies only 0.03 eV inside the valence band).", "Counting from the valence-band top, the study from r²SCAN's energies, in the same gap, has no level in the gap.", "At a charge of 0, its 4 nearest Sn (at first 2.70 Å away) move about 0.2 Å inwards, and its 4 nearest Ta (at first 2.71 Å away) move about 0.05 Å inwards. At a charge of −3, with one unpaired electron and 48% of the atoms' spin on four Ta, its 4 nearest Sn (at first 2.70 Å away) move about 0.2 Å inwards, and its 4 nearest Ta (at first 2.71 Å away) move about 0.15 Å inwards.", "At a charge of −3 a carrier has a wide orbital, which in so small a cell gains up to 0.11 eV too much by exchange with itself, so it may be bound that much less.", "These further numbers aren't settled. By HSE06's own states, at +2, 0, −3 and −4, (0/−3) lies 0.13 eV below the conduction-band bottom. The energy of so spread an electron depends on the cell. At its one k-point, the perfect crystal's lowest empty level lies 0.27 eV above the conduction-band bottom, and the electron gains up to 0.11 eV by exchange with itself."], "on_the_method": {"known_error": "This sort of defect wasn't checked systematically, but donors' levels deeper than 0.1 eV were 0.3 eV from measured ones on average, and anion vacancies' 0.5 eV."}}, "run_times": {"this_property": ["Our DFT code, r²SCAN single point (12 atoms, 36 k-points): 12 s on 4 vCPUs (Intel Xeon).", "Our DFT code, HSE06 single point with band energies (12 atoms, 75 k-points, bands at 4 k-points): 81 s on 16 vCPUs (AMD EPYC).", "Our DFT code, r²SCAN single point with band energies (12 atoms, 75 k-points, bands at 4 k-points): 10 s on 4 vCPUs (Intel Xeon).", "Our DFT code, r²SCAN DFPT Γ-point phonons, permittivity and Born charges with their ground state (12 atoms, 5×5×5 k-mesh, further k-points of its own for the field's response): 80 s on 16 vCPUs (AMD EPYC).", "pydefect, finite-size charge corrections, 22 runs: 1 to 4 s each on 4 vCPUs (AMD EPYC), summing to 54 s.", "Its runs, timed or not, include those on the perfect crystal, and the semilocal search for the defect's structures."]}}